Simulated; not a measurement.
{"formula": "SnSbO4", "space_group": "Cmmm", "property": "band gap", "method": {"name": "HSE06, without phonons or spin–orbit coupling, but for the values that name the coupling", "program": "dft", "known_error": "In our tests on 31 oxides and halides of Zn, Cd, Ga, In, Ge, Sn or Sb, HSE06's gap was nearly always narrower than the measured one, by 0.55 eV on average."}, "notes": ["HSE06's band edges were sought on its k-mesh, at points where the ground state's bands lie at or near their edges, and where its own levels pointed to a narrower gap. So a place that symmetry doesn't fix is usually taken from those bands, and is only rough.", "The change that spin–orbit coupling makes to the gap is from HSE06 made self-consistent with it.", "Coordinates of k are in the reciprocal axes of the conventional cell."], "structure": {"cell": {"a": 6.772, "b": 6.862, "c": 6.591}, "sites": [["Sn", "4k", 0, 0, 0.2468], ["Sb", "2b", 0.5, 0, 0], ["Sb", "2c", 0.5, 0, 0.5], ["O", "4i", 0, 0.2002, 0], ["O", "4j", 0, 0.1817, 0.5], ["O", "8o", 0.3045, 0, 0.2235]], "relaxed_in": "r²SCAN", "starting_structure": "a calculated one from the Alexandria database"}, "values": {"band_gap_eV": 1.22, "gap_type": "indirect", "valence_top_at": "zone-boundary point k = (0.5, 0.5, 0.5)", "conduction_bottom_at": "zone-boundary point k = (0, 0, 0.5)", "least_direct_gap_eV": 2.1, "least_direct_gap_at": "near k = (0, 0.36, 0.5)", "band_gap_with_spin_orbit_eV": 1.21, "least_direct_gap_with_spin_orbit_eV": 2.1}, "ground_state": {"method": "r²SCAN", "program": "dft", "energy_above_hull_meV_per_atom": 118, "band_gap_eV": 0.61, "band_gap_with_spin_orbit_eV": 0.61, "magnetic_order": "none"}, "run_times": {"this_property": ["HSE06 single point with band energies, 2 runs (12 atoms): 9 s (32 k-points, bands at 1 k-point) and 16 s (108 k-points, bands at 6 k-points) on 16 vCPUs (AMD EPYC).", "HSE06+SOC single point with band energies (12 atoms, 32 k-points, bands at 1 k-point): 45 s on 16 vCPUs (AMD EPYC).", "Together these used 19 vCPU-minutes."]}}